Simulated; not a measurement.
{"formula": "Ti4VN", "space_group": "Cmc2_1", "property": "relaxed structure and formation energy", "method": {"name": "r²SCAN", "program": "dft", "known_error": "On magnetic metals in our tests, it missed measured formation enthalpies by 0.08 eV per atom and volumes by 2% on average. Its competing phases and elements may have used any of our builds. Put on one zero, their energies agreed within 0.13 meV per atom in nine of ten, but about one magnetic run in fifty ended in another state."}, "notes": ["A learned potential took the relaxation's first steps, and DFT finished it. No distortion of lower symmetry was looked for, except any that an order of spins or orbitals brings, so the crystal may be unstable against one.", "The hull is built from a list of measured and predicted phases of these elements, in the same method. Most of those were relaxed by a learned potential and then loosely by DFT, which in a few left the potential's cell as it was.", "In our tests the cohesive energies of 22 transition metals missed by 0.4 eV per atom on average, and a compound carries its elements' errors in proportion.", "The states at the Fermi level are averaged over about 0.1 eV.", "A label such as Ti1 counts that element's sites, in the structure's order.", "The formation energy is relative to ω-Ti (lower in r²SCAN than its usual form), bcc V and N₂ molecules.", "Our list of phases has no other structure of this formula, so none was compared.", "r²SCAN can give a metal moments that are too large, or that the real one lacks, and can choose the wrong order."], "structure": {"cell": {"a": 4.263, "b": 14.342, "c": 5.74}, "sites": [["Ti", "4a", 0, 0.0173, 0], ["Ti", "4a", 0, 0.1792, 0.4191], ["Ti", "4a", 0, 0.2085, 0.9283], ["Ti", "4a", 0, 0.4038, 0.2056], ["V", "4a", 0, 0.3854, 0.6996], ["N", "4a", 0, 0.0986, 0.7038]], "relaxed_in": "r²SCAN", "before_relaxation": {"source": "a calculated one from the Alexandria database", "space_group": "Cmc2_1", "cell": {"a": 4.22, "b": 14.412, "c": 5.759}, "sites": [["Ti", "4a", 0, 0.0186, 0], ["Ti", "4a", 0, 0.1766, 0.4131], ["Ti", "4a", 0, 0.2089, 0.9237], ["Ti", "4a", 0, 0.4039, 0.2026], ["V", "4a", 0, 0.3838, 0.6949], ["N", "4a", 0, 0.0984, 0.7011]]}}, "values": {"formation_energy_eV_per_atom": -0.654, "energy_above_hull_meV_per_atom": 79, "cohesive_energy_eV_per_atom": 5.35, "band_gap_eV": 0.0, "states_at_fermi_level_per_eV_per_atom": 0.73, "unenhanced_sommerfeld_coefficient_mJ_per_K2_per_mol_of_atoms": 1.72, "density_g_per_cm3": 4.85, "volume_Å3_per_atom": 14.62, "magnetic_order": "ferromagnetic", "kind_of_order_is_decided_in_this_method": true, "net_moment_μB_per_formula_unit": 1.1, "dimensions_of_bonding": 3, "is_polar": true, "nearest_neighbours_Å": {"Ti–N": 2.0, "Ti–V": 2.64}, "neighbours": {"Ti1": "2 N at 2.03 and 2.06 Å (160° apart), 9 Ti (8 at 2.77 to 2.95 and 1 at 3.34 Å) and 4 V (2 at 2.79 and 2 at 3.33 Å)", "Ti2": "1 N at 2.00 Å, 3 V (2 at 2.64 and 1 at 3.37 Å) and 9 Ti (7 at 2.67 to 2.95 and 2 at 3.34 to 3.45 Å)", "Ti3": "1 N at 2.04 Å, 8 Ti at 2.67 to 3.22 Å and 3 V (1 at 2.86 and 2 at 2.96 Å)", "Ti4": "2 N at 2.13 Å (178° apart), 3 V (1 at 2.85, 1 at 2.92 and 1 at 3.02 Å) and 10 Ti at 2.93 to 3.45 Å", "V": "13 Ti at 2.64 to 3.37 Å", "N": "6 Ti at 2.00 to 2.13 Å [NTi₆ octahedron, angles 85 to 94°]"}, "lowest_mixture_of_other_formulas": [{"formula": "Ti2N", "space_group": "P4_2/mnm", "share_of_atoms": 0.5, "formation_energy_eV_per_atom": -1.458, "structure_is_from": "the Materials Project"}, {"formula": "TiV2", "space_group": "I4/mmm", "share_of_atoms": 0.25, "formation_energy_eV_per_atom": -0.016, "structure_is_from": "Alexandria"}, {"formula": "Ti", "share_of_atoms": 0.25}], "energy_above_that_mixture_meV_per_atom": 79}, "run_times": {"relaxation_and_ground_state": ["The learned potential PET-OMat, first guess at the structure, which DFT may not use (12 atoms): 9 s on 4 vCPUs (AMD EPYC).", "r²SCAN single point, 2 runs (12 atoms, spin-polarised): 43 s (48 k-points) and 1.9 min (240 k-points, light settings) on 4 vCPUs (AMD EPYC).", "r²SCAN relaxation, 5 runs (spin-polarised): from 30 s (12 atoms, 216 k-points, 6 steps) to 3.2 min (24 atoms, 120 k-points, 6 steps) on 16 vCPUs (AMD EPYC), summing to 11 min.", "r²SCAN single point, 2 runs (12 atoms, 240 k-points, light settings): 17 s and 36 s (spin-polarised) on 4 vCPUs (AMD EPYC).", "r²SCAN single point, 16 runs (spin-polarised): from 11 s (12 atoms, 288 k-points, light settings) to 4.6 min (48 atoms, 160 k-points) on 16 vCPUs (AMD EPYC), summing to 14 min.", "r²SCAN single point with band energies (12 atoms, 640 k-points, bands at 244 k-points, spin-polarised): 66 s on 16 vCPUs (AMD EPYC).", "Together these used 7.1 vCPU-hours."]}}